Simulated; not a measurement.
{"material": "amorphous B₀.₉Si₀.₁O₁.₅₅ on Ge₇Sn", "family": "amorphous insulators on silicon, germanium and other cubic channels", "design": {"channel": "Ge7Sn", "host": "B", "guest": "Si", "share": 0.1, "nitrogen": 0}, "what": "one periodic stack of amorphous B₀.₉Si₀.₁O₁.₅₅ and Ge₇Sn(001), with two interfaces", "formula": "Sn12B58Ge76O115Si6", "method": "A stack is periodic, with two abrupt interfaces on Ge₇Sn(001), and has no native oxide, interlayer, hydrogen or fixed charge. The insulator has just enough extra anions to take the electrons of the faces' cut bonds. The channel is an unstrained, ordered cell of eight atoms, and not a random alloy. The insulator was melted and quenched between the faces by the learned potential PET-MAD, with every mass set to 25 u, under restraints that keep the channel whole, its back bonds free of anions, the anions apart and the film unpolarised. Then r²SCAN relaxed it for up to about eight steps at one k-point, with the channel's inner planes held, and lined up the two sides by the potentials at their atoms. The insulator's edges are medians over 6 cells of the glass alone, which PET-MAD quenched and r²SCAN relaxed. They are from PBE0 with 1/ε∞ of exact exchange, in one snapshot of PET-MAD's zero-point and 300 K vibrations. The channel's edges are HSE06's at r²SCAN's lattice, with the valence edge raised as spin–orbit coupling raises r²SCAN's. The code is our DFT code, but for the channel's lattice and spin–orbit shift and the glass's ε∞, which are VASP's.", "check_against_measurements": {"summary": "This method failed its check, against internal photoemission from one group on 12 channels and photoemission from seven groups on silicon. Between channels, a change in the insulator's conduction edge over the channel's valence edge was 0.68 eV off (root mean square), where 0.5 was allowed and predicting no change gives 0.70. A change of insulator was 0.69 eV off for electrons, against 0.64, and 0.87 for holes, against 0.92. Without silica, both were about twice as far off as predicting no change. Against internal photoemission, the conduction edges of insulators other than silica lay 0.5 eV too low on silicon, on average, and 0.5 eV too high on germanium. Barriers for holes were 0.7 eV too high on average, and Al₂O₃'s and HfO₂'s on silicon 0.9 to 2.3 eV too high. Nine of the alloy channels weren't compared, SiGe among them. The channel's gap, which the barrier for electrons subtracts, is unchecked, as are the density, the permittivity and the bonds.", "properties": {}}, "caveats": ["The potential feels no long-range field, and it sets where the ions near the interface end up, and so the interface's dipole. Melting eight pairs again in r²SCAN moved their mean barriers by up to 0.7 eV, and the standard errors leave that out.", "A stack has a gap if r²SCAN gives it over 0.3 eV at its one k-point. The others are averaged in, and the mean is unsound if they are the majority.", "By our own rule, a cell is partly crystallised if its cations' strongest Bragg peak is over half a perfect crystal's. Glassy ones have 0.15 to 0.4 of it, and some lie between.", "The hybrid's gaps of these glasses can miss those of real films by about 2 eV either way. Silica's is 9.9 eV against a measured 8.9 (Afanas'ev and Stesmans, 2000)."], "caution": "Some of these results are doubtful; see the notes after them.", "this_stack": {"electron_barrier_ev": 5.34, "hole_barrier_ev": 5.292, "r2scan_gap_at_one_k_point_ev": 0.35}, "mean_of_all_stacks": {"electron_barrier_ev": 4.95, "hole_barrier_ev": 5.682, "percent_with_a_gap": 90.0}, "partly_crystallised": false, "strongest_bragg_peak_of_the_cations": 0.174, "mean_atom_of_the_channel_faces": {"bonds_to_insulator_anions": 1.938, "bonds_to_insulator_cations": 0.0, "bonds_along_the_face": 0.125, "share_with_under_four_bonds": 0.125}, "largest_force_left_ev_angstrom": 0.315, "quench_ps": 13.8, "structure_from_learned_potential": {"lattice_angstrom": [[11.592, 0.0, 0.0], [0.0, 11.592, 0.0], [0.0, 0.0, 35.428]], "sites_fractional": [["Ge", 0.962, 0.955, 0.4036], ["Ge", 0.2178, 0.3164, 0.4252], ["Ge", 0.0129, 0.4883, 0.4104], ["Ge", 0.2577, 0.7855, 0.4154], ["Ge", 0.4877, 0.9552, 0.4335], ["Ge", 0.7971, 0.2977, 0.4147], ["Ge", 0.5426, 0.5164, 0.4153], ["Ge", 0.7892, 0.8198, 0.4044], ["Ge", 0.1273, 0.3732, 0.3642], ["Sn", 0.4162, 0.1007, 0.3761], ["Ge", 0.1239, 0.8731, 0.3675], ["Sn", 0.3741, 0.6246, 0.3785], ["Ge", 0.6399, 0.3812, 0.3708], ["Sn", 0.8748, 0.1315, 0.3697], ["Ge", 0.6138, 0.8994, 0.3683], ["Sn", 0.8729, 0.6323, 0.3716], ["Ge", 0.0047, 0.2513, 0.3257], ["Ge", 0.2539, 0.0041, 0.3302], ["Ge", 0.0052, 0.7508, 0.3265], ["Ge", 0.2551, 0.5016, 0.3286], ["Ge", 0.5094, 0.2561, 0.3301], ["Ge", 0.7463, 0.0032, 0.326], ["Ge", 0.5017, 0.752, 0.33], ["Ge", 0.7501, 0.5018, 0.3271], ["Ge", 0.125, 0.125, 0.2877], ["Ge", 0.375, 0.375, 0.2877], ["Ge", 0.125, 0.625, 0.2877], ["Ge", 0.375, 0.875, 0.2877], ["Ge", 0.625, 0.125, 0.2877], ["Ge", 0.875, 0.375, 0.2877], ["Ge", 0.625, 0.625, 0.2877], ["Ge", 0.875, 0.875, 0.2877], ["Ge", 0.0041, 0.9959, 0.2481], ["Ge", 0.2459, 0.2541, 0.2481], ["Ge", 0.0041, 0.4959, 0.2481], ["Ge", 0.2459, 0.7541, 0.2481], ["Ge", 0.5041, 0.9959, 0.2481], ["Ge", 0.7459, 0.2541, 0.2481], ["Ge", 0.5041, 0.4959, 0.2481], ["Ge", 0.7459, 0.7541, 0.2481], ["Ge", 0.125, 0.375, 0.2059], ["Sn", 0.375, 0.125, 0.2059], ["Ge", 0.125, 0.875, 0.2059], ["Sn", 0.375, 0.625, 0.2059], ["Ge", 0.625, 0.375, 0.2059], ["Sn", 0.875, 0.125, 0.2059], ["Ge", 0.625, 0.875, 0.2059], ["Sn", 0.875, 0.625, 0.2059], ["Ge", 0.0041, 0.2541, 0.1636], ["Ge", 0.2459, 0.9959, 0.1636], ["Ge", 0.0041, 0.7541, 0.1636], ["Ge", 0.2459, 0.4959, 0.1636], ["Ge", 0.5041, 0.2541, 0.1636], ["Ge", 0.7459, 0.9959, 0.1636], ["Ge", 0.5041, 0.7541, 0.1636], ["Ge", 0.7459, 0.4959, 0.1636], ["Ge", 0.125, 0.125, 0.1241], ["Ge", 0.375, 0.375, 0.1241], ["Ge", 0.125, 0.625, 0.1241], ["Ge", 0.375, 0.875, 0.1241], ["Ge", 0.625, 0.125, 0.1241], ["Ge", 0.875, 0.375, 0.1241], ["Ge", 0.625, 0.625, 0.1241], ["Ge", 0.875, 0.875, 0.1241], ["Ge", 0.0055, 0.9963, 0.0857], ["Ge", 0.246, 0.2471, 0.0838], ["Ge", 0.0069, 0.4941, 0.0831], ["Ge", 0.238, 0.7605, 0.0847], ["Ge", 0.5037, 0.9949, 0.0838], ["Ge", 0.7397, 0.2593, 0.0835], ["Ge", 0.5032, 0.4988, 0.0845], ["Ge", 0.7508, 0.7493, 0.0854], ["Ge", 0.1259, 0.3673, 0.0415], ["Sn", 0.3695, 0.1156, 0.04], ["Ge", 0.129, 0.889, 0.0422], ["Sn", 0.3635, 0.6254, 0.0439], ["Ge", 0.6234, 0.3867, 0.0405], ["Sn", 0.8709, 0.1218, 0.0453], ["Ge", 0.6286, 0.8708, 0.0446], ["Sn", 0.8796, 0.6266, 0.0412], ["Ge", 0.9678, 0.275, 0.0031], ["Ge", 0.2199, 0.0345, 0.9877], ["Ge", 0.9813, 0.7889, 0.0019], ["Ge", 0.2629, 0.4724, 0.002], ["Ge", 0.4774, 0.2796, 0.0027], ["Ge", 0.7606, 0.9758, 0.0028], ["Ge", 0.5182, 0.7375, 0.0045], ["Ge", 0.7253, 0.5308, 0.9977], ["O", 0.8716, 0.2333, 0.511], ["O", 0.0806, 0.6497, 0.555], ["B", 0.1566, 0.6621, 0.9606], ["O", 0.8361, 0.2671, 0.7759], ["Si", 0.9512, 0.0696, 0.8813], ["O", 0.5223, 0.715, 0.545], ["O", 0.5247, 0.9041, 0.8816], ["O", 0.9406, 0.3816, 0.9285], ["O", 0.2742, 0.5788, 0.4596], ["O", 0.1385, 0.59, 0.7159], ["O", 0.7923, 0.1722, 0.6414], ["O", 0.9136, 0.7303, 0.5253], ["O", 0.9009, 0.6451, 0.7326], ["B", 0.7934, 0.3659, 0.7606], ["B", 0.2865, 0.3763, 0.827], ["O", 0.0801, 0.7821, 0.7035], ["O", 0.0638, 0.0553, 0.8551], ["O", 0.3703, 0.8928, 0.4066], ["O", 0.3111, 0.0305, 0.7185], ["O", 0.396, 0.3266, 0.495], ["O", 0.0599, 0.73, 0.9629], ["B", 0.5781, 0.1958, 0.8823], ["O", 0.9697, 0.9081, 0.5534], ["B", 0.3948, 0.3894, 0.7906], ["B", 0.5561, 0.0711, 0.7002], ["O", 0.6509, 0.1301, 0.6868], ["O", 0.0938, 0.2623, 0.5153], ["O", 0.2737, 0.841, 0.8842], ["B", 0.9351, 0.9006, 0.5901], ["O", 0.2445, 0.1732, 0.9648], ["O", 0.083, 0.6096, 0.4308], ["B", 0.0731, 0.6664, 0.694], ["B", 0.5215, 0.6931, 0.5069], ["O", 0.6523, 0.0808, 0.5438], ["O", 0.9872, 0.8819, 0.4882], ["B", 0.5251, 0.8228, 0.9091], ["B", 0.6734, 0.6914, 0.4569], ["O", 0.8436, 0.0047, 0.863], ["B", 0.3387, 0.7932, 0.7162], ["O", 0.3876, 0.1365, 0.6145], ["B", 0.2519, 0.3937, 0.8924], ["O", 0.7843, 0.5121, 0.9527], ["B", 0.2216, 0.2107, 0.929], ["O", 0.8053, 0.6601, 0.6355], ["B", 0.1515, 0.629, 0.5238], ["B", 0.6031, 0.9892, 0.5629], ["O", 0.7832, 0.4319, 0.8736], ["O", 0.6364, 0.8833, 0.5511], ["O", 0.9892, 0.9721, 0.615], ["B", 0.2876, 0.0798, 0.6251], ["B", 0.2955, 0.0682, 0.8101], ["O", 0.4822, 0.3946, 0.7663], ["O", 0.5436, 0.2076, 0.9645], ["O", 0.8674, 0.454, 0.7535], ["Si", 0.3015, 0.8294, 0.9292], ["O", 0.6331, 0.2953, 0.8744], ["O", 0.2176, 0.3575, 0.8569], ["B", 0.6099, 0.928, 0.8554], ["O", 0.8838, 0.6674, 0.7984], ["O", 0.5273, 0.0022, 0.592], ["Si", 0.0462, 0.1003, 0.6088], ["O", 0.2148, 0.6731, 0.7731], ["O", 0.0175, 0.6302, 0.663], ["B", 0.6154, 0.1277, 0.9482], ["O", 0.1593, 0.5507, 0.9739], ["B", 0.8301, 0.3975, 0.9489], ["O", 0.8988, 0.8117, 0.846], ["O", 0.231, 0.029, 0.7808], ["O", 0.258, 0.6501, 0.8587], ["O", 0.2858, 0.001, 0.653], ["B", 0.5609, 0.6396, 0.8897], ["O", 0.631, 0.6768, 0.4918], ["O", 0.5946, 0.0186, 0.8321], ["O", 0.8152, 0.63, 0.8597], ["O", 0.8927, 0.5682, 0.5633], ["O", 0.0625, 0.0413, 0.9846], ["Si", 0.9769, 0.2565, 0.5404], ["O", 0.6737, 0.7213, 0.5903], ["O", 0.6531, 0.619, 0.4264], ["B", 0.0174, 0.8554, 0.7258], ["O", 0.0265, 0.023, 0.4432], ["O", 0.1309, 0.4234, 0.4471], ["O", 0.4762, 0.0308, 0.6765], ["O", 0.4863, 0.1953, 0.5381], ["O", 0.9973, 0.1703, 0.6454], ["B", 0.6245, 0.1215, 0.7608], ["O", 0.231, 0.3267, 0.9231], ["B", 0.3399, 0.5887, 0.8785], ["B", 0.9489, 0.061, 0.7254], ["O", 0.6786, 0.3867, 0.7535], ["B", 0.3943, 0.2291, 0.5169], ["B", 0.7772, 0.7382, 0.6078], ["O", 0.8484, 0.5034, 0.6888], ["O", 0.2654, 0.8175, 0.8188], ["O", 0.8482, 0.3564, 0.9891], ["O", 0.9311, 0.2086, 0.8884], ["B", 0.2248, 0.6414, 0.7352], ["B", 0.6025, 0.1821, 0.5332], ["Si", 0.8972, 0.5681, 0.651], ["B", 0.2575, 0.777, 0.7834], ["O", 0.4414, 0.8297, 0.9369], ["O", 0.6682, 0.265, 0.5168], ["O", 0.5193, 0.4457, 0.459], ["O", 0.2985, 0.1617, 0.5191], ["B", 0.0446, 0.9802, 0.4786], ["O", 0.1852, 0.1085, 0.6071], ["O", 0.6799, 0.0457, 0.967], ["B", 0.6776, 0.1563, 0.65], ["O", 0.987, 0.2007, 0.9532], ["B", 0.8687, 0.5328, 0.7253], ["O", 0.9574, 0.3758, 0.5621], ["O", 0.1021, 0.5621, 0.4965], ["O", 0.7351, 0.0873, 0.7663], ["B", 0.7659, 0.2475, 0.4955], ["O", 0.6144, 0.1204, 0.9098], ["B", 0.8653, 0.7019, 0.8345], ["O", 0.3118, 0.4922, 0.8984], ["B", 0.9644, 0.6468, 0.547], ["B", 0.8333, 0.1521, 0.7683], ["B", 0.8176, 0.8927, 0.8535], ["O", 0.8641, 0.8756, 0.9836], ["O", 0.6136, 0.634, 0.9873], ["O", 0.9346, 0.093, 0.7622], ["O", 0.4847, 0.1683, 0.8597], ["B", 0.9257, 0.4698, 0.5819], ["O", 0.2539, 0.7857, 0.4639], ["O", 0.6019, 0.7331, 0.9094], ["O", 0.248, 0.9351, 0.9518], ["O", 0.2541, 0.1173, 0.8421], ["O", 0.5929, 0.1691, 0.6235], ["O", 0.3855, 0.4463, 0.8256], ["O", 0.9743, 0.0157, 0.9236], ["O", 0.0154, 0.9679, 0.7157], ["O", 0.5812, 0.2201, 0.7778], ["O", 0.7435, 0.7851, 0.4509], ["O", 0.2566, 0.7059, 0.9452], ["O", 0.7453, 0.3232, 0.9297], ["B", 0.957, 0.8392, 0.5226], ["B", 0.8923, 0.1534, 0.6617], ["B", 0.7206, 0.3496, 0.8933], ["O", 0.444, 0.641, 0.883], ["B", 0.9505, 0.2698, 0.9203], ["O", 0.297, 0.8516, 0.7527], ["O", 0.8989, 0.4005, 0.4307], ["B", 0.1655, 0.1043, 0.8658], ["O", 0.9912, 0.154, 0.5706], ["Si", 0.1764, 0.1656, 0.4968], ["B", 0.6112, 0.7724, 0.5623], ["O", 0.6281, 0.5563, 0.8759], ["O", 0.9655, 0.8173, 0.759], ["O", 0.2577, 0.675, 0.5206], ["O", 0.5513, 0.0587, 0.7389], ["O", 0.3668, 0.3523, 0.4281], ["O", 0.2907, 0.3266, 0.7912], ["O", 0.1771, 0.1362, 0.903], ["B", 0.4936, 0.0824, 0.8339], ["B", 0.5827, 0.3315, 0.7659], ["O", 0.1175, 0.0393, 0.5016], ["O", 0.4314, 0.6906, 0.4829], ["O", 0.8881, 0.1225, 0.6991], ["O", 0.922, 0.4672, 0.6204], ["O", 0.2021, 0.1915, 0.4522], ["B", 0.4256, 0.3753, 0.4617], ["B", 0.1553, 0.5507, 0.4607], ["B", 0.3638, 0.9814, 0.6833], ["B", 0.0102, 0.079, 0.9528], ["B", 0.2651, 0.7671, 0.8541], ["B", 0.7447, 0.541, 0.8694], ["O", 0.3808, 0.388, 0.9841], ["O", 0.7455, 0.2398, 0.4572], ["O", 0.4118, 0.0522, 0.8085], ["O", 0.3231, 0.6772, 0.717], ["B", 0.9178, 0.7104, 0.7643], ["O", 0.3788, 0.8555, 0.6892], ["B", 0.3056, 0.6795, 0.4833], ["O", 0.8481, 0.8303, 0.6019], ["B", 0.4998, 0.1017, 0.6121], ["B", 0.2815, 0.9817, 0.7497], ["O", 0.7047, 0.86, 0.8524]]}, "structure_after_r2scan": {"lattice_angstrom": [[11.592, 0.0, 0.0], [0.0, 11.592, 0.0], [0.0, 0.0, 35.428]], "sites_fractional": [["Ge", 0.9512, 0.9407, 0.406], ["Ge", 0.2156, 0.2972, 0.4251], ["Ge", 0.0128, 0.4748, 0.4103], ["Ge", 0.2548, 0.7679, 0.4173], ["Ge", 0.4777, 0.9478, 0.43], ["Ge", 0.7902, 0.2902, 0.4146], ["Ge", 0.5347, 0.5116, 0.4172], ["Ge", 0.7822, 0.8036, 0.4043], ["Ge", 0.1286, 0.3628, 0.3643], ["Sn", 0.4105, 0.1003, 0.3756], ["Ge", 0.1191, 0.869, 0.368], ["Sn", 0.3748, 0.6181, 0.3744], ["Ge", 0.6354, 0.3793, 0.3693], ["Sn", 0.8757, 0.1236, 0.3695], ["Ge", 0.6148, 0.8922, 0.3686], ["Sn", 0.8782, 0.623, 0.3726], ["Ge", 0.0011, 0.2483, 0.3255], ["Ge", 0.2502, 0.0007, 0.3307], ["Ge", 0.0018, 0.7474, 0.3265], ["Ge", 0.2494, 0.4955, 0.3278], ["Ge", 0.5048, 0.254, 0.33], ["Ge", 0.743, 0.9996, 0.3261], ["Ge", 0.503, 0.7511, 0.3292], ["Ge", 0.7497, 0.5016, 0.3274], ["Ge", 0.125, 0.125, 0.2877], ["Ge", 0.375, 0.375, 0.2877], ["Ge", 0.125, 0.625, 0.2877], ["Ge", 0.375, 0.875, 0.2877], ["Ge", 0.625, 0.125, 0.2877], ["Ge", 0.875, 0.375, 0.2877], ["Ge", 0.625, 0.625, 0.2877], ["Ge", 0.875, 0.875, 0.2877], ["Ge", 0.0041, 0.9959, 0.2481], ["Ge", 0.2459, 0.2541, 0.2481], ["Ge", 0.0041, 0.4959, 0.2481], ["Ge", 0.2459, 0.7541, 0.2481], ["Ge", 0.5041, 0.9959, 0.2481], ["Ge", 0.7459, 0.2541, 0.2481], ["Ge", 0.5041, 0.4959, 0.2481], ["Ge", 0.7459, 0.7541, 0.2481], ["Ge", 0.125, 0.375, 0.2059], ["Sn", 0.375, 0.125, 0.2059], ["Ge", 0.125, 0.875, 0.2059], ["Sn", 0.375, 0.625, 0.2059], ["Ge", 0.625, 0.375, 0.2059], ["Sn", 0.875, 0.125, 0.2059], ["Ge", 0.625, 0.875, 0.2059], ["Sn", 0.875, 0.625, 0.2059], ["Ge", 0.0041, 0.2541, 0.1636], ["Ge", 0.2459, 0.9959, 0.1636], ["Ge", 0.0041, 0.7541, 0.1636], ["Ge", 0.2459, 0.4959, 0.1636], ["Ge", 0.5041, 0.2541, 0.1636], ["Ge", 0.7459, 0.9959, 0.1636], ["Ge", 0.5041, 0.7541, 0.1636], ["Ge", 0.7459, 0.4959, 0.1636], ["Ge", 0.125, 0.125, 0.1241], ["Ge", 0.375, 0.375, 0.1241], ["Ge", 0.125, 0.625, 0.1241], ["Ge", 0.375, 0.875, 0.1241], ["Ge", 0.625, 0.125, 0.1241], ["Ge", 0.875, 0.375, 0.1241], ["Ge", 0.625, 0.625, 0.1241], ["Ge", 0.875, 0.875, 0.1241], ["Ge", 0.0061, 0.9952, 0.086], ["Ge", 0.247, 0.2476, 0.0844], ["Ge", 0.0077, 0.4942, 0.0831], ["Ge", 0.2392, 0.7598, 0.0842], ["Ge", 0.5021, 0.9968, 0.0836], ["Ge", 0.7396, 0.2603, 0.0836], ["Ge", 0.5034, 0.5007, 0.0839], ["Ge", 0.7487, 0.7511, 0.0852], ["Ge", 0.1294, 0.3674, 0.0411], ["Sn", 0.373, 0.1226, 0.0396], ["Ge", 0.1295, 0.8903, 0.0419], ["Sn", 0.3638, 0.6268, 0.0418], ["Ge", 0.6279, 0.3908, 0.0403], ["Sn", 0.8708, 0.1207, 0.0456], ["Ge", 0.6291, 0.8767, 0.0433], ["Sn", 0.8822, 0.6303, 0.0417], ["Ge", 0.9748, 0.2668, 0.0035], ["Ge", 0.2195, 0.0328, 0.9922], ["Ge", 0.9828, 0.7906, 0.0028], ["Ge", 0.2676, 0.4693, 0.0007], ["Ge", 0.4845, 0.2829, 0.0036], ["Ge", 0.7653, 0.9774, 0.0019], ["Ge", 0.5237, 0.7352, 0.0041], ["Ge", 0.7314, 0.5348, 0.9992], ["O", 0.8631, 0.2254, 0.5039], ["O", 0.0758, 0.6227, 0.5563], ["B", 0.1585, 0.6621, 0.9632], ["O", 0.8233, 0.2427, 0.776], ["Si", 0.9572, 0.0766, 0.8779], ["O", 0.5151, 0.6907, 0.5479], ["O", 0.5432, 0.9007, 0.8932], ["O", 0.9489, 0.3782, 0.9302], ["O", 0.2727, 0.5551, 0.4616], ["O", 0.1055, 0.5936, 0.7259], ["O", 0.7514, 0.1669, 0.6377], ["O", 0.9154, 0.6985, 0.5225], ["O", 0.8664, 0.6221, 0.7273], ["B", 0.7858, 0.3421, 0.7595], ["B", 0.2852, 0.3663, 0.8294], ["O", 0.0449, 0.7636, 0.6941], ["O", 0.0782, 0.0699, 0.8555], ["O", 0.3675, 0.8688, 0.4047], ["O", 0.2805, 0.0409, 0.7227], ["O", 0.4018, 0.3038, 0.4945], ["O", 0.0591, 0.726, 0.9642], ["B", 0.5894, 0.2068, 0.8821], ["O", 0.9606, 0.8786, 0.5514], ["B", 0.3977, 0.3858, 0.7949], ["B", 0.5226, 0.0571, 0.6985], ["O", 0.6177, 0.1136, 0.6843], ["O", 0.0832, 0.2342, 0.5132], ["O", 0.2959, 0.8407, 0.891], ["B", 0.919, 0.8698, 0.5875], ["O", 0.2326, 0.18, 0.9712], ["O", 0.0836, 0.5909, 0.433], ["B", 0.0522, 0.6447, 0.6946], ["B", 0.5178, 0.6752, 0.5097], ["O", 0.6383, 0.0527, 0.5505], ["O", 0.9914, 0.8526, 0.4868], ["B", 0.5394, 0.8061, 0.9156], ["B", 0.6669, 0.6873, 0.459], ["O", 0.8601, 0.0106, 0.8545], ["B", 0.3001, 0.8032, 0.722], ["O", 0.3482, 0.1169, 0.6118], ["B", 0.2526, 0.3908, 0.8951], ["O", 0.7981, 0.5134, 0.9554], ["B", 0.2178, 0.2149, 0.935], ["O", 0.8046, 0.6265, 0.6377], ["B", 0.148, 0.6038, 0.5256], ["B", 0.5828, 0.9653, 0.5701], ["O", 0.7908, 0.4457, 0.8778], ["O", 0.6233, 0.858, 0.5633], ["O", 0.953, 0.953, 0.6121], ["B", 0.2468, 0.07, 0.625], ["B", 0.3099, 0.0664, 0.8175], ["O", 0.4935, 0.3991, 0.7749], ["O", 0.5575, 0.2045, 0.9678], ["O", 0.86, 0.4313, 0.7539], ["Si", 0.3184, 0.8299, 0.9364], ["O", 0.6398, 0.3103, 0.8755], ["O", 0.2226, 0.3435, 0.8604], ["B", 0.6241, 0.9251, 0.8656], ["O", 0.8554, 0.6622, 0.7921], ["O", 0.4958, 0.9836, 0.5952], ["Si", 0.009, 0.0806, 0.6047], ["O", 0.179, 0.6931, 0.7809], ["O", 0.0165, 0.5803, 0.6652], ["B", 0.6269, 0.1308, 0.9482], ["O", 0.1626, 0.547, 0.9724], ["B", 0.8398, 0.3977, 0.9514], ["O", 0.8981, 0.8159, 0.8349], ["O", 0.235, 0.0462, 0.7888], ["O", 0.2527, 0.6579, 0.8632], ["O", 0.2382, 0.0105, 0.6577], ["B", 0.5627, 0.6313, 0.8833], ["O", 0.6286, 0.674, 0.4944], ["O", 0.6028, 0.007, 0.8397], ["O", 0.827, 0.6348, 0.8565], ["O", 0.8873, 0.5438, 0.564], ["O", 0.065, 0.0226, 0.9789], ["Si", 0.9627, 0.2348, 0.5362], ["O", 0.6677, 0.681, 0.5927], ["O", 0.6397, 0.6176, 0.4281], ["B", 0.9832, 0.839, 0.7157], ["O", 0.0055, 0.0113, 0.4463], ["O", 0.1285, 0.4016, 0.4479], ["O", 0.434, 0.0299, 0.6763], ["O", 0.4771, 0.1699, 0.5395], ["O", 0.9561, 0.1575, 0.6388], ["B", 0.6002, 0.1033, 0.7567], ["O", 0.2311, 0.3302, 0.9273], ["B", 0.3377, 0.5877, 0.8777], ["B", 0.9161, 0.0426, 0.7177], ["O", 0.6733, 0.3619, 0.7493], ["B", 0.3906, 0.2082, 0.5169], ["B", 0.7737, 0.6985, 0.6087], ["O", 0.84, 0.4624, 0.6883], ["O", 0.2556, 0.8296, 0.8258], ["O", 0.8568, 0.352, 0.9906], ["O", 0.9321, 0.2128, 0.8877], ["B", 0.1888, 0.6534, 0.7439], ["B", 0.5933, 0.1519, 0.5364], ["Si", 0.8928, 0.5288, 0.6514], ["B", 0.2328, 0.7922, 0.7906], ["O", 0.4593, 0.8065, 0.9454], ["O", 0.6607, 0.2281, 0.5174], ["O", 0.5143, 0.4327, 0.459], ["O", 0.2919, 0.1456, 0.5176], ["B", 0.0394, 0.9571, 0.4791], ["O", 0.1477, 0.0891, 0.604], ["O", 0.6954, 0.0434, 0.9628], ["B", 0.6383, 0.147, 0.6477], ["O", 0.9864, 0.1922, 0.9527], ["B", 0.8524, 0.5044, 0.7239], ["O", 0.9504, 0.3524, 0.5591], ["O", 0.1003, 0.5359, 0.4982], ["O", 0.7101, 0.0705, 0.7642], ["B", 0.7515, 0.2303, 0.4932], ["O", 0.6222, 0.1318, 0.9096], ["B", 0.8595, 0.7046, 0.8279], ["O", 0.3101, 0.4915, 0.8981], ["B", 0.9604, 0.6196, 0.5471], ["B", 0.8123, 0.1296, 0.7656], ["B", 0.8283, 0.8967, 0.8505], ["O", 0.8644, 0.8731, 0.9832], ["O", 0.6202, 0.6364, 0.9857], ["O", 0.9087, 0.0681, 0.7554], ["O", 0.5038, 0.1764, 0.857], ["B", 0.9187, 0.442, 0.5809], ["O", 0.2563, 0.7642, 0.4654], ["O", 0.6034, 0.7103, 0.9088], ["O", 0.284, 0.9473, 0.9564], ["O", 0.2791, 0.1018, 0.8527], ["O", 0.5503, 0.1607, 0.6226], ["O", 0.3505, 0.4651, 0.821], ["O", 0.9707, 0.0141, 0.9191], ["O", 0.9798, 0.9512, 0.705], ["O", 0.5535, 0.2053, 0.7697], ["O", 0.74, 0.7779, 0.4518], ["O", 0.2611, 0.7141, 0.9532], ["O", 0.7517, 0.3279, 0.9314], ["B", 0.956, 0.8083, 0.5207], ["B", 0.8529, 0.144, 0.6566], ["B", 0.7273, 0.3611, 0.8957], ["O", 0.4465, 0.6303, 0.8769], ["B", 0.9534, 0.2669, 0.921], ["O", 0.2684, 0.8641, 0.7586], ["O", 0.894, 0.3903, 0.4298], ["B", 0.1787, 0.106, 0.8714], ["O", 0.9592, 0.1269, 0.5646], ["Si", 0.171, 0.1421, 0.4953], ["B", 0.6018, 0.7433, 0.568], ["O", 0.6339, 0.564, 0.8632], ["O", 0.9285, 0.8032, 0.7486], ["O", 0.2534, 0.652, 0.5224], ["O", 0.5281, 0.0331, 0.7365], ["O", 0.3653, 0.3327, 0.4279], ["O", 0.3202, 0.2935, 0.8002], ["O", 0.1784, 0.1385, 0.9086], ["B", 0.5069, 0.0762, 0.8374], ["B", 0.5748, 0.3184, 0.7643], ["O", 0.1204, 0.0119, 0.5002], ["O", 0.4292, 0.6647, 0.4854], ["O", 0.8532, 0.1109, 0.6939], ["O", 0.9154, 0.4323, 0.6193], ["O", 0.196, 0.1684, 0.4504], ["B", 0.4242, 0.3564, 0.4614], ["B", 0.1538, 0.5276, 0.4625], ["B", 0.3208, 0.9876, 0.6862], ["B", 0.0108, 0.0706, 0.9495], ["B", 0.2676, 0.7742, 0.8603], ["B", 0.7523, 0.5486, 0.8655], ["O", 0.3899, 0.3905, 0.9827], ["O", 0.7212, 0.2377, 0.4552], ["O", 0.4241, 0.0421, 0.8127], ["O", 0.2848, 0.6874, 0.7241], ["B", 0.8847, 0.6967, 0.7567], ["O", 0.3312, 0.8617, 0.6928], ["B", 0.3045, 0.6536, 0.4856], ["O", 0.8467, 0.7846, 0.5984], ["B", 0.4616, 0.0866, 0.6118], ["B", 0.2645, 0.9958, 0.7557], ["O", 0.7223, 0.8625, 0.863]]}, "definitions": "The barrier for holes is the channel's valence edge less the insulator's, and that for electrons is the insulator's conduction edge less the channel's. By our own rule, the glass's valence edge passes over one filled level for every 20 anions, which in oxides usually puts it 0.2 to 0.7 eV under the highest, and with nitrogen can put it further. Its conduction edge passes over up to as many empty levels that are spread over fewer than ten atoms.", "notes_on_the_results": {"caveats": ["The channel has next to no gap in this calculation, and any that the real one has would lower the barrier for electrons."]}, "run_times": ["r²SCAN and HSE06 on the channel's crystal in our DFT code (8 atoms): 55 s on 16 vCPUs (Intel Xeon).", "melt, quench and vibrations of the glass with PET-MAD, 6 runs (130 atoms): 2,673 to 3,858 s each on 4 vCPUs (AMD EPYC).", "r²SCAN relaxation of the glass in our DFT code, 6 runs (130 atoms): 301 to 851 s each on 16 vCPUs (AMD EPYC).", "levels of the glass in our DFT code, once with HSE06 and twice with dielectric-dependent PBE0, 6 runs (130 atoms): 257 to 444 s each on 16 vCPUs (AMD EPYC).", "melt and quench of the insulator on the channel with PET-MAD, 10 runs (267 atoms): 595 to 1,509 s each on 16 vCPUs (AMD EPYC, Intel Xeon).", "r²SCAN relaxation of the stack in our DFT code, 10 runs (267 atoms): 287 to 730 s each on 16 vCPUs (AMD EPYC, Intel Xeon)."]}